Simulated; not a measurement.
{"material": "amorphous In₇₅Si₁₃Sn₁₂ oxide", "family": "amorphous oxide semiconductors", "design": {"base": "In", "second": "Sn", "second_percent": 12, "third": "Si", "third_percent": 13, "fourth": null, "fourth_percent": 0}, "nominal_atomic_percent": {"In": 28.57, "O": 61.9, "Si": 4.95, "Sn": 4.57}, "method": "One cell of this glass, which learned potentials quenched from the melt and DFT then relaxed. One cell's values scatter about the glass's. Springs kept the hot anions from pairing. So fast a quench leaves more disorder than a real glass has, and the composition may really crystallise or unmix. VASP then calculated the cells in r²SCAN+rVV10 at one k-point, without spin. A cell counts as relaxed if no force is over 0.15 eV/Å. A learned potential proposes how the ions follow a strain or a field, and directions in which it slides are pinned. That can leave one cell's modulus a fifth too high. The moduli are Voigt's averages, an upper bound. Neighbours are counted within 1.32 times the cation's usual distance to its three nearest anions, and their means are over the cations. The mean bond length averages each kind of bond's median. The formation energy is from the elements' crystals and molecules, whose runs had their own cutoff and k-meshes, with no correction. The electrons' responses are plain r²SCAN's. ε∞ is from our DFT code, by perturbation theory on a 3×3×3 mesh, with the cells as VASP had relaxed them. The ions' part of κ is VASP's, with Born charges from a finite field at one k-point. The spectrum is VASP's, of independent electrons on a 3×3×3 mesh, with the empty bands raised by HSE06's shift. Tauc's line is fitted where α is 30,000 to 200,000 per cm, and no gap is given where it ends well below the cells' lowest transitions. The index is at 633 nm, from our DFT code's ε∞, with that spectrum's dispersion.", "check_against_measurements": {"summary": "Against measurements on dense films and bulk glasses of oxides and oxynitrides, this method's mean error, and its root-mean-square error in a change, were: density 1% low and 5% (45 cases); Young's modulus 18% low and 21% (29 cases); index 1% high and 3% (34 cases); dielectric constant κ 3% low and 37% (76 cases); Tauc gap 13% low and 23% (31 cases, and 1 with no value). Over amorphous materials of all sorts, they were 1% high and 2% for 50 bond lengths, and 1% high and 13% for 53 coordination numbers. No formation energy or thermal conductivity was compared. Those cases had ε∞ from VASP's finite field at one k-point, so the index and κ with our DFT code's ε∞ haven't been compared with measurements.", "properties": {"density": {"bar": "met", "least_change_taken_as_resolved": "12%"}, "Young's modulus": {"bar": "missed, with an error in a change of 21% (23% among films), against a bar of 11% and 64% for predicting no change", "least_change_taken_as_resolved": "26%"}, "refractive index": {"bar": "missed, with an error in a change of 4.1% among films, against a bar of 3.5% and 19% for predicting no change", "least_change_taken_as_resolved": "7%"}, "dielectric constant κ": {"bar": "missed, with an error in a change of 37% (45% among films), against a bar of 15% and 90% for predicting no change", "least_change_taken_as_resolved": "57%"}, "mean bond length": {"bar": "missed, with an error in a change of 2.7% among films, against a bar of 2% and 22% for predicting no change", "least_change_taken_as_resolved": "4%"}, "mean coordination number": {"bar": "missed, with an error in a change of 13% (15% among films), against a bar of 10% and 69% for predicting no change", "least_change_taken_as_resolved": "17%"}}}, "atoms_in_the_cell": {"In": 28, "O": 62, "Si": 5, "Sn": 5}, "density_g_per_cm3": 6.261, "youngs_modulus_gpa": 110.393, "mean_coordination": 5.474, "mean_bond_length_angstrom": 2.098, "formation_energy_ev_per_atom": -1.959, "static_dielectric_constant": 14.399, "refractive_index": 2.06, "bulk_modulus_gpa": 99.345, "shear_modulus_gpa": 41.981, "electronic_dielectric_constant": 4.053, "hse06_gap_between_levels_at_gamma_ev": 2.637, "failures": [], "structure_from_the_learned_potential": {"cubic_cell_side_angstrom": 10.97, "positions_angstrom": {"In": [[9.813, 4.511, 0.319], [0.878, 1.783, 7.572], [5.202, 0.577, 2.876], [7.155, 2.88, 5.606], [0.188, 1.634, 4.656], [5.996, 3.599, 10.831], [8.528, 2.756, 2.706], [10.511, 0.323, 10.403], [9.801, 4.885, 5.902], [4.979, 5.751, 5.717], [1.668, 10.167, 2.173], [5.032, 6.6, 2.361], [7.192, 5.35, 8.399], [8.611, 10.794, 5.456], [4.517, 3.07, 8.081], [7.976, 5.946, 3.372], [10.878, 9.596, 7.417], [4.775, 3.632, 3.139], [2.568, 9.502, 9.013], [5.549, 9.076, 4.572], [3.533, 0.947, 0.317], [2.512, 7.88, 5.989], [2.186, 3.773, 10.225], [0.746, 6.326, 9.002], [1.859, 4.629, 6.139], [6.108, 0.216, 7.923], [7.443, 8.31, 7.27], [5.668, 9.177, 10.668]], "O": [[3.263, 9.713, 6.865], [8.309, 0.785, 10.061], [8.6, 0.043, 1.509], [9.616, 9.436, 9.3], [6.752, 7.723, 2.895], [0.994, 1.013, 2.835], [9.45, 7.557, 2.349], [0.267, 4.483, 9.801], [2.119, 1.087, 5.871], [1.395, 8.101, 8.135], [9.044, 1.524, 4.282], [0.279, 3.248, 6.027], [4.633, 7.486, 0.322], [6.622, 9.895, 6.114], [8.326, 3.943, 7.248], [5.231, 4.729, 1.393], [5.413, 4.739, 9.16], [1.064, 8.316, 2.899], [6.555, 6.55, 6.777], [4.096, 10.437, 9.86], [3.962, 2.666, 10.182], [5.359, 3.761, 6.291], [10.183, 2.464, 1.104], [1.046, 10.895, 8.756], [6.091, 0.009, 0.616], [0.341, 3.31, 3.181], [10.531, 0.472, 6.355], [2.371, 3.345, 7.981], [5.883, 5.364, 3.882], [8.134, 7.173, 8.945], [10.298, 1.965, 8.966], [2.014, 8.117, 0.071], [2.685, 5.851, 10.09], [8.398, 4.678, 1.805], [0.048, 9.771, 0.836], [7.741, 1.272, 6.941], [3.203, 6.089, 6.737], [4.206, 7.559, 4.575], [8.431, 4.126, 4.48], [6.315, 2.106, 8.974], [2.973, 6.311, 1.841], [1.373, 1.326, 0.373], [1.876, 3.541, 1.349], [0.793, 8.836, 5.555], [4.166, 10.771, 4.655], [7.185, 2.253, 1.059], [8.12, 4.042, 9.949], [6.278, 2.281, 3.79], [7.838, 8.561, 0.251], [0.268, 5.785, 7.089], [3.041, 4.422, 4.159], [0.334, 5.771, 1.428], [9.408, 9.572, 3.896], [3.655, 10.316, 1.76], [6.399, 9.367, 8.771], [9.082, 6.696, 4.996], [10.128, 7.144, 10.456], [9.164, 9.016, 6.512], [6.722, 10.261, 3.35], [4.426, 1.069, 7.079], [4.126, 2.035, 2.011], [0.782, 6.022, 4.446]], "Si": [[3.081, 6.894, 0.295], [8.89, 8.171, 9.994], [0.766, 2.312, 1.753], [3.452, 0.201, 6.075], [7.537, 0.759, 0.522]], "Sn": [[8.186, 9.212, 2.317], [1.535, 4.988, 2.857], [8.374, 2.382, 8.68], [0.173, 7.757, 1.15], [10.54, 7.888, 4.306]]}}, "structure_relaxed_by_dft": {"cubic_cell_side_angstrom": 10.943, "positions_angstrom": {"In": [[9.781, 4.504, 0.301], [0.874, 1.782, 7.564], [5.197, 0.57, 2.865], [7.142, 2.87, 5.58], [0.186, 1.631, 4.649], [5.975, 3.601, 10.805], [8.515, 2.752, 2.69], [10.479, 0.335, 10.391], [9.773, 4.875, 5.878], [4.95, 5.729, 5.689], [1.677, 10.134, 2.187], [5.004, 6.591, 2.371], [7.166, 5.333, 8.37], [8.583, 10.769, 5.439], [4.504, 3.065, 8.057], [7.952, 5.934, 3.352], [10.86, 9.581, 7.405], [4.752, 3.62, 3.126], [2.556, 9.468, 9.024], [5.547, 9.042, 4.562], [3.536, 0.932, 0.306], [2.509, 7.865, 5.984], [2.178, 3.752, 10.206], [0.739, 6.316, 8.984], [1.848, 4.616, 6.143], [6.085, 0.202, 7.913], [7.442, 8.274, 7.231], [5.662, 9.136, 10.636]], "O": [[3.268, 9.69, 6.862], [8.276, 0.775, 10.021], [8.597, 0.045, 1.49], [9.603, 9.415, 9.274], [6.725, 7.722, 2.886], [1.012, 1.015, 2.833], [9.416, 7.534, 2.346], [0.271, 4.469, 9.775], [2.112, 1.086, 5.849], [1.398, 8.081, 8.114], [9.018, 1.523, 4.268], [0.269, 3.242, 6.017], [4.617, 7.467, 0.337], [6.609, 9.869, 6.105], [8.302, 3.933, 7.215], [5.201, 4.727, 1.386], [5.384, 4.742, 9.134], [1.061, 8.286, 2.905], [6.514, 6.533, 6.756], [4.112, 10.412, 9.813], [3.95, 2.654, 10.151], [5.354, 3.753, 6.275], [10.16, 2.448, 1.09], [1.057, 10.879, 8.757], [6.077, 10.932, 0.633], [0.319, 3.303, 3.173], [10.495, 0.478, 6.354], [2.361, 3.339, 7.956], [5.875, 5.345, 3.869], [8.136, 7.139, 8.902], [10.268, 1.971, 8.951], [2.003, 8.097, 0.063], [2.678, 5.828, 10.063], [8.362, 4.675, 1.773], [0.059, 9.753, 0.839], [7.718, 1.264, 6.923], [3.193, 6.077, 6.735], [4.182, 7.54, 4.546], [8.417, 4.119, 4.448], [6.292, 2.097, 8.958], [2.949, 6.296, 1.848], [1.377, 1.336, 0.362], [1.879, 3.539, 1.361], [0.806, 8.842, 5.539], [4.156, 10.729, 4.634], [7.16, 2.248, 1.057], [8.095, 4.031, 9.914], [6.258, 2.273, 3.774], [7.822, 8.531, 0.25], [0.252, 5.781, 7.076], [3.029, 4.411, 4.167], [0.323, 5.754, 1.428], [9.404, 9.566, 3.875], [3.66, 10.263, 1.748], [6.424, 9.329, 8.755], [9.032, 6.691, 4.994], [10.104, 7.123, 10.433], [9.163, 8.976, 6.474], [6.733, 10.252, 3.363], [4.423, 1.075, 7.051], [4.105, 2.023, 2.001], [0.754, 6.006, 4.445]], "Si": [[3.069, 6.87, 0.298], [8.868, 8.146, 9.959], [0.771, 2.307, 1.747], [3.446, 0.198, 6.056], [7.515, 0.757, 0.515]], "Sn": [[8.17, 9.197, 2.31], [1.524, 4.981, 2.86], [8.348, 2.376, 8.644], [0.167, 7.738, 1.157], [10.503, 7.878, 4.32]]}}, "run_times": ["r²SCAN response to a field in our DFT code, 3 runs (97 to 100 atoms): 27 to 30 s each on one H100."]}